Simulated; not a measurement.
{"formula": "RaTiO3", "space_group": "Pm-3m", "property": "electric field gradients and quadrupole couplings", "method": {"name": "r²SCAN", "program": "dft", "known_error": "In our tests on 74 crystals, 83 quadrupole couplings of various elements lay typically 10% from the measured ones, and within 25% four times in five, though small ones can be far off."}, "notes": ["The gradients are for atoms at rest. Vzz is the tensor's principal value of largest size. A coupling is the size of eQVzz/h, for the isotope's tabulated quadrupole moment Q (Stone, IAEA, INDC(NDS)-0833, 2021).", "The values leave out spin–orbit coupling.", "The remaining notes are on the crystal's structure and ground state.", "Nearly all the compounds of Ra from which the hull is built are copies of like elements' compounds, so a missing competing phase is likelier than usual.", "The gap in r²SCAN is typically 20 to 30% too narrow, by our tests.", "With spin–orbit coupling a gap in r²SCAN is usually too narrow, so it needn't be nearer the real one than the gap without."], "caution": "The crystal's structure or ground state is in some doubt; see the notes after the results.", "structure": {"cell": {"a": 4.05}, "sites": [["Ra", "1a", 0, 0, 0], ["Ti", "1b", 0.5, 0.5, 0.5], ["O", "3c", 0, 0.5, 0.5]], "relaxed_in": "r²SCAN", "starting_structure": "a guess, made by putting other elements into another crystal's structure, with its cell estimated from like compounds, by learned potentials and a fit to DFT's volumes"}, "values": {"sites": {"Ra": {"Vzz_1e21_V_per_m2": 0.0}, "Ti": {"Vzz_1e21_V_per_m2": 0.0}, "O": {"Vzz_1e21_V_per_m2": 3.73, "asymmetry": 0.0, "Vzz_axis": "along ⟨100⟩ (towards a neighbouring Ti)", "isotope": "17O", "quadrupole_coupling_size_MHz": 2.31, "highest_NQR_line_MHz": 0.693}}}, "ground_state": {"method": "r²SCAN", "program": "dft", "energy_above_hull_meV_per_atom": 28, "magnetic_order": "none"}, "notes_on_the_results": {"notes": ["Among the atoms of O, Vzz lies along 3 different directions.", "By Löwdin's projections, O's p orbital along the axis of Vzz holds 1.60 electrons, and the two across it 1.67 each on average. These counts move charge from anions to cations, so they compare only between sites with like neighbours, and to about 0.03 electron. In our tests an imbalance of under 0.2 electron followed the gradient poorly.", "The remaining notes are on the crystal's structure and ground state.", "The crystal lies 28 meV per atom above another structure of this formula, one built by analogy with a form of BaTiO₃, in space group Amm2."]}, "run_times": {"this_property": ["r²SCAN single point with electric field gradients (5 atoms, 9×9×9 k-mesh): 4 s on 4 vCPUs (Intel Xeon).", "r²SCAN single point (5 atoms, 9×9×9 k-mesh): 4 s on 4 vCPUs (Intel Xeon).", "Together these used 32 vCPU-seconds."]}}